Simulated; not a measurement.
{"formula": "Li4ZnH6", "space_group": "Cc", "property": "effective masses", "method": {"name": "r²SCAN without spin–orbit coupling or phonons, as the bare bands' conductivity masses, averaged over each edge's carriers at 300 K", "program": "The DFT code and BoltzTraP2 26.3.1", "known_error": "In our tests against HSE06 with spin–orbit coupling, r²SCAN's mean masses were 8% off for the electrons of 12 semiconductors and 13% off for the holes of nine, which were mostly too light."}, "notes": ["A carrier's mass is the harmonic mean over directions.", "The distance to the next band is the least at one k-point, among the states within 0.1 eV of the edge.", "Coordinates of k are in the reciprocal axes of the conventional cell.", "The remaining notes are on the crystal's structure and ground state.", "The gap in r²SCAN is typically 20 to 30% too narrow, by our tests."], "values": {"electron_mass_mₑ": 1.2, "electron_masses_by_direction_mₑ": {"at 8° from the normal to the ab plane": 0.95, "along b": 1.1, "at 8° from a": 1.8}, "electron_density_of_states_mass_mₑ": 4.0, "effective_density_of_conduction_states_at_300_K_per_cm3": 2e+20, "conduction_bottom_at": "near k = (0.1, 0.1, −0.15)", "distance_to_the_next_conduction_band_eV": 0.01, "hole_mass_mₑ": 1.7, "hole_masses_by_direction_mₑ": {"along b": 1.1, "at 10° from a": 1.8, "at 10° from the normal to the ab plane": 3.0}, "hole_density_of_states_mass_mₑ": 5.3, "effective_density_of_valence_states_at_300_K_per_cm3": 3.1e+20, "valence_top_at": "near k = (0.98, 0.33, −0.11)", "distance_to_the_next_valence_band_eV": 0.0}, "structure": {"cell": {"a": 9.389, "b": 5.344, "c": 9.477, "beta": 111.46}, "sites": [["Li", "4a", 0, 0.0879, 0], ["Li", "4a", 0.1371, 0.296, 0.3488], ["Li", "4a", 0.318, 0.3775, 0.685], ["Li", "4a", 0.3512, 0.1041, 0.9899], ["Zn", "4a", 0.0719, 0.2234, 0.7508], ["H", "4a", 0.124, 0.4763, 0.6856], ["H", "4a", 0.1392, 0.2541, 0.9335], ["H", "4a", 0.1474, 0.0215, 0.2049], ["H", "4a", 0.3266, 0.2428, 0.5055], ["H", "4a", 0.3881, 0.29, 0.175], ["H", "4a", 0.4525, 0.288, 0.8812]], "relaxed_in": "r²SCAN", "starting_structure": "a calculated one from the Alexandria database"}, "ground_state": {"method": "r²SCAN", "program": "dft", "energy_above_hull_meV_per_atom": 29, "magnetic_order": "none"}, "run_times": {"this_property": ["r²SCAN single point with band energies, 6 runs (22 atoms, 50 k-points): from 7 s (bands at 277 k-points) to 22 s (bands at 267 k-points) on 16 vCPUs, summing to 84 s.", "r²SCAN single point with band energies (22 atoms, 50 k-points, bands at 2 k-points): 7 s on 4 vCPUs (Intel Xeon).", "BoltzTraP2, band interpolation and Boltzmann transport (22 atoms, 6 bands, 630 irreducible k-points): 32 s on 4 vCPUs (AMD EPYC).", "Together these used 25 vCPU-minutes."]}}